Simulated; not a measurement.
{"formula": "Pt3Bi4", "space_group": "C2/m", "property": "orbital make-up of the electronic states", "method": {"name": "r²SCAN+rVV10, with Löwdin's projections of the states", "program": "our DFT code", "known_error": "In our tests on 61 crystals, our DFT code and VASP agreed within 0.05 eV on a centre and 1 point on a share nine times in ten, but another choice of orbitals often changes a share by 10 to 60% of itself, and typically moves a centre by 0.1 eV, or by 0.3 for an early metal's d and 0.7 for a metal's p."}, "notes": ["Our DFT code projects the states on free atoms' orbitals, made orthogonal by Löwdin's method, and our own script averages over energy, so counts and shares are approximate.", "A shell's centre is the mean energy of the middle 80% of its filled states, over all its element's atoms, and its marks are the means around their 10% and 90% points. Its count includes its share of the bonds, so a formally empty shell has one too.", "Energies are from the Fermi level, and states are counted down to −12 eV, or −17 for Bi 6s and Bi 6p. A shell may have gaps between its marks, so its centre is a mean and needn't be a level. Weight in a distant band can pull a mark far out, and the centre too.", "Densities of states are of both spins, and are converged to about 5%, except beside narrow peaks and in dips. Those at the Fermi level are averaged over about 0.1 eV, so beside a steep edge they take in its tail.", "The rest of the states lies in shells that aren't named, such as most elements' outer s, or in no orbital, as between the atoms. Most metals' empty p shells aren't projected on, so their neighbours' counts and shares take in part of that weight.", "These states are calculated without spin–orbit coupling, which would split Bi 6p and Pt 5d."], "structure": {"cell": {"a": 13.201, "b": 4.23, "c": 7.193, "beta": 121.24}, "sites": [["Pt", "2a", 0, 0, 0], ["Pt", "4i", 0.2551, 0, 0.2711], ["Bi", "4i", 0.1188, 0, 0.4652], ["Bi", "4i", 0.3696, 0, 0.0344]], "relaxed_in": "r²SCAN+rVV10", "starting_structure": "a calculated one from the Alexandria database"}, "values": {"filled_shells": {"Pt 5d": {"electrons_per_atom": 9.1, "centre_eV": -3.49, "lower_mark_eV": -5.1, "upper_mark_eV": -1.8}, "Bi 6s": {"electrons_per_atom": 1.9, "centre_eV": -11.13, "lower_mark_eV": -12.5, "upper_mark_eV": -5.0}, "Bi 6p": {"electrons_per_atom": 3.1, "centre_eV": -3.48, "lower_mark_eV": -6.3, "upper_mark_eV": -0.7}}, "states_at_the_fermi_level_per_eV_per_atom": 0.46, "mean_states_per_eV_per_atom_in_ranges_from_the_fermi_level": {"−1.5 to 0 eV": 0.52, "−0.3 to 0 eV": 0.45, "0 to 0.3 eV": 0.43, "0 to 1.5 eV": 0.4}, "shares_at_the_fermi_level_percent": {"Bi 6p": 58, "Pt 5d": 28, "Bi 6s": 6, "the rest": 7}, "states_at_the_fermi_level_per_eV_per_atom_of_its_element": {"Pt 5d": 0.3, "Bi 6s": 0.05, "Bi 6p": 0.46}}, "ground_state": {"method": "r²SCAN+rVV10", "program": "our DFT code", "energy_above_hull_meV_per_atom": 25, "magnetic_order": "none"}, "notes_on_the_results": {"notes": ["Within 1.5 eV of the Fermi level the density of states, per eV and atom and averaged over about 0.1 eV, is highest (0.62) at −1.00 eV. Within 1.5 eV of the Fermi level it is lowest (0.34) at +1.15 eV."]}, "run_times": {"this_property": ["Our DFT code, r²SCAN+rVV10 single point with density of states (7 atoms, 10×10×10 k-mesh, 18×18×18 k-mesh for the density of states): 84 s on 16 vCPUs (AMD EPYC)."]}}